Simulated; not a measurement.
{"formula": "ZnSe", "space_group": "F-43m", "property": "point defect", "of": {"defect": "Hf on Zn's site"}, "method": {"name": "DD-RSH-CAM supercell at one k-point, with the atoms relaxed from where r²SCAN left them after a search in PBEsol, and corrected for its size, with r²SCAN's changes of energy in a larger supercell of 128 atoms", "program": "VASP 6.6.1, with our DFT code for the band gap and the permittivities, and pydefect 0.10.1 for the correction", "known_error": "Only four levels of V to Ni in semiconductors were checked, which were 0.5 eV from measured ones on average and up to 1.2; those tests had no larger supercell, no relaxation in the hybrid and no 4d or 5d guest. This method failed a later check on impurities of many sorts, though it would have passed without the cases in Ge. It missed 6 of 24 measured levels, and we allowed at most a fifth. With each missed one put at a band edge, it was off by 19% of the gap on average, and a guess of mid-gap by 28%. That leaves out 82 more, which it hadn't settled or hadn't been run for. Of the 17 in hosts other than Ge it missed 3, and was off by 14%, against that guess's 25%."}, "notes": ["VASP then relaxed the perfect cell and eight of the defect's structures in DD-RSH-CAM, on the same lattice. The perfect cell's atoms hardly moved. The valence-band top is the perfect cell's highest level, moved by r²SCAN's step from its k-point to the true top, and the gap of 3.1 eV is DD-RSH-CAM's by our DFT code. DD-RSH-CAM's share of exact exchange falls from 100% at short range to 16% at long range, which is the inverse of the crystal's electronic permittivity, and is half way between at 0.4 Å.", "Where Hf has a partly filled d or f shell, its levels are less sure, since its starting structures and spins come from semilocal functionals, and a hybrid too can misplace such a shell.", "Each charge's spin was chosen at a k-point that splits degenerate levels, and in PBEsol unless another came close there, so a higher one may be the true one. Only the nearest neighbours are listed, so longer bonds may be left out.", "Spin–orbit coupling is left out, though it is strong in the 5d shell of Hf, so any level or spin that involves that shell is less sure.", "The remaining notes are on the crystal's structure and ground state.", "The gap in r²SCAN is typically 20 to 30% too narrow, by our tests."], "caution": "Some of these results are doubtful; see the notes after them.", "values": {"host_band_gap_eV": 3.06, "stable_charges": [2, 1, 0], "transition_levels": [{"charges": "+2/+1", "above_valence_band_eV": 2.05, "below_conduction_band_eV": 1.0}, {"charges": "+1/0", "above_valence_band_eV": null, "below_conduction_band_eV": null}], "capture_of_a_carrier": {"charge_before": 1, "captures": "hole", "zero_phonon_line_eV": 2.05, "relaxation_energy_eV": 0.32, "mean_phonon_energy_meV": 26, "huang_rhys_factor": 12.4, "classical_barrier_to_nonradiative_capture_eV": 2.34, "emission_peak_if_radiative_eV": 1.73, "emission_width_at_300_K_eV": 0.32}}, "structure": {"cell": {"a": 5.666}, "sites": [["Zn", "4a", 0, 0, 0], ["Se", "4c", 0.25, 0.25, 0.25]], "relaxed_in": "r²SCAN", "starting_structure": "a measured one from the Crystallography Open Database"}, "ground_state": {"method": "r²SCAN", "program": "our DFT code", "energy_above_hull_meV_per_atom": 0, "magnetic_order": "none"}, "notes_on_the_results": {"notes": ["Charges from +2 to −4 were calculated, in a supercell of 54 atoms whose images lie 12.0 Å apart. There, at one mean-value k-point, away from Γ, VASP relaxed 33 defect structures with PBEsol, and then, with r²SCAN, the best at each charge that the defect held. A relaxation stops, often at its first step in the second functional, once it is predicted to gain under 4 meV more in the first or 8 meV in the second, and that gain is counted. One that runs out of steps may have up to 50 meV left. The size correction (after Kumagai and Oba) uses a static permittivity of 9.5.", "A carrier that is widely spread in r²SCAN isn't shown to be localised in the hybrid. In so small a cell its exchange with itself and the size correction then make its level too deep, so that isn't settled.", "With r²SCAN, VASP also relaxed the states that are stable or nearly so in a larger supercell, of 128 atoms whose images lie 16.0 Å apart, and corrected them likewise. That changed their energies by −0.01 eV at +2, −0.02 eV at +1 and −0.01 eV at 0. DD-RSH-CAM wasn't run in that cell, and its energies at those charges are given the same changes.", "As the Fermi level rises through the gap, the defect's charge goes from +2 to +1, then 0. (+2/+1) lies 2.05 eV above the valence-band top and 1.00 eV below the conduction-band bottom. (+1/0) isn't settled, and came out 2.97 eV above the valence-band top and 0.09 eV below the conduction-band bottom. No negative state was found to be stable in the gap.", "Counting from the valence-band top, the study from r²SCAN's energies, in HSE06's gap of 2.4 eV, has (+2/+1) at 1.60 eV; (+1/0) not settled. That puts (+2/+1) 0.82 eV below HSE06's conduction-band bottom. That study's energy at a charge of +1 isn't plain r²SCAN's, whose self-interaction tends to spread a carrier. The trapped electron's energy is taken from its orbital, as calculated in the same structure without that carrier.", "At a charge of +2, it has 4 Se at 2.51 Å, where Zn had 4 Se at 2.45 Å. At a charge of +1, with one unpaired electron and 85% of the atoms' spin on one Hf, it has 4 Se at 2.55 Å, where Zn had 4 Se at 2.45 Å. At a charge of 0, with two unpaired electrons and 82% of the atoms' spin on one Hf, it has 4 Se at 2.57 Å, where Zn had 4 Se at 2.45 Å.", "The defect's own relaxation in DD-RSH-CAM gained 0.02 eV at +2, 0.01 eV at +1, 0.02 eV at 0, 0.05 eV at −1, 0.07 eV at −2, 0.07 eV at −3 and 0.10 eV at −4. With self-interaction taken out, the study in r²SCAN traps an electron 0.82 eV from the conduction-band bottom, at a charge of +1. Methods can differ by half an eV or more on such a carrier, even on one structure.", "At a charge of +1 the defect can capture a hole from the valence-band top, which frees 2.05 eV. The atoms then move, by 1.9 amu^½ Å in mass-weighted distance, and give 0.32 eV to phonons, so the emission peaks at 1.73 eV. Of that relaxation, 0.13 eV is the correction for the cell's size, mostly for the ions' polarisation beyond it. The motion and its forces are only those within the cell. By the forces that set off that motion, the phonons' mean energy is 26 meV, and so the Huang–Rhys factor is 12. That makes the band 0.21 eV wide at half its height in the cold, and 0.32 eV at 300 K. The two states' parabolas cross 2.3 eV up, which is the classical barrier to capture without light. Any error in DD-RSH-CAM's gap passes into these energies. Stiff modes rule the phonons' mean energy, so the Huang–Rhys factor is a lower bound. This isn't the light of a transition within Hf's own d or f shells, which wasn't calculated. This hybrid's light wasn't checked against measurement.", "The functionals r²SCAN, HSE06 and DD-RSH-CAM agree that this defect can turn positive (a donor level), and that it is stable at a charge of +2, +1 and 0. A level counts here however deep it is, and needn't dope the crystal. Further charges may be stable in r²SCAN and HSE06. The one level that can be compared is (+2/+1): r²SCAN, HSE06 and DD-RSH-CAM put it 66%, 72% and 67% of the way up their gaps, and differ by 6% of the gap. Levels that aren't settled in r²SCAN, HSE06 or DD-RSH-CAM are left out of this comparison, and the functionals may differ more on those. These results aren't independent: each hybrid starts from r²SCAN's structures and spins and tries no other charge, and r²SCAN takes HSE06's band edges.", "Across a series of dopants on Zn's site in this crystal, r²SCAN, HSE06 and DD-RSH-CAM mostly agree on the trend of the levels that all three give as values. Among 9 dopants, 42 pairs of those levels have the same charges and lie at least 5% of the gap apart in some functional, and all three put 40 of these pairs in the same order. That leaves out any level that one of them doesn't settle, on which they may agree less. On whether a dopant can turn positive, negative, both or neither anywhere in the gap, they agree for 8 of the 11 whose stable charges all three give."]}, "run_times": {"this_property": ["Our DFT code, r²SCAN DFPT permittivity and Born charges with their ground state (2 atoms, 7×7×7 k-mesh, 10×10×10 k-mesh for the density and further k-points of its own for the field's response): 10 s on 4 vCPUs (Intel Xeon).", "Our DFT code, RPA@r²SCAN dielectric matrix at one q-point with its ground state (2 atoms, 2×2×2 k-mesh, 408 empty bands, 150 eV screening cutoff): 2 s on 4 vCPUs (AMD EPYC).", "Our DFT code, DD-RSH-CAM single point (2 atoms, 6×6×6 k-mesh): 6 s on 16 vCPUs (AMD EPYC).", "Our DFT code, r²SCAN single point (2 atoms, 6×6×6 k-mesh): 4 s on 4 vCPUs (Intel Xeon).", "Our DFT code, HSE06 single point (2 atoms, 6×6×6 k-mesh): 4 s on 16 vCPUs (Intel Xeon).", "Our DFT code, r²SCAN single point with band energies (2 atoms, 7×7×7 k-mesh, bands at 4 k-points): 4 s on 4 vCPUs (Intel Xeon).", "Our DFT code, r²SCAN DFPT Γ-point phonons, permittivity and Born charges with their ground state (2 atoms, 7×7×7 k-mesh, 10×10×10 k-mesh for the density and further k-points of its own for the field's response): 21 s on 4 vCPUs (Intel Xeon).", "pydefect, finite-size charge corrections, 49 runs: 1 to 3 s each on 4 vCPUs, summing to 1.8 min.", "Its runs, timed or not, include those on the perfect crystal, and the semilocal search for the defect's structures."]}}